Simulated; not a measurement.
{"molecule": "BiI2", "what": "The cross section and rate for the ionisation of bismuth diiodide by electrons, with its polarisability, in the gas", "formula": "BiI2", "about": "Each species is calculated as one molecule in vacuum, in its lowest form found. Molecules are chosen to fill series, and some have never been made.", "series": ["The ions of MI2, in the gas", "The ions of BiX2, in the gas", "The ions of BiIₙ, in the gas"], "method": {"structure": "The lowest form found of the neutral, a doublet, from starts that the learned potential OrbMol-v2 proposed. It was relaxed in ωB97X-D3(BJ), in PySCF.", "cross_section": "The binary-encounter-Bethe (BEB) model of Kim and Rudd (Phys. Rev. A 50, 3954), a formula with no fitted constant, on the binding and kinetic energies of Hartree–Fock orbitals from PySCF 2.15.1. Those are in def2-TZVP. The level with the largest share (89%) of the orbital that ωB97X-D3(BJ)'s ion lacks is moved to ωB97M-V's vertical ionisation energy, as is any that lies above that, and the others keep Hartree–Fock's energies, which are often too deep. The rates depend strongly on those levels, so they're rougher than the peak. It's the total over all the ions that a collision gives, but leaves out excitation followed by autoionisation. Orbitals of like energies are listed together. Atoms beyond Ne have that basis uncontracted, and SBKJC core potentials, after Huo and Kim (Chem. Phys. Lett. 319, 576). Ionisation from those cores is left out.", "on_G₀W₀'s_levels": "The same sum, on ωB97X-D3(BJ)'s orbitals in that basis, with their binding energies from PySCF's G₀W₀ (density-fitted, by analytic continuation), and with no level moved. Each estimates a band of the photoelectron spectrum, without spin–orbit coupling, though beyond about 20 eV a real band often breaks up into satellites. Levels that DFT puts deeper than 40 eV only keep DFT's energies, and are marked so. A level's make-up is Löwdin's, in the free atoms' orbitals. Each spin has levels of its own, which only roughly stand for the ion's multiplets.", "dipole_and_polarisability": "ωB97M-V without its VV10 term, in PySCF, with all electrons in x2c-TZVPPall and diffuse functions. The polarisability is the electronic part alone, from the dipole in small static fields."}, "checks_against_measurements": ["On 13 measured peak cross sections of main-group molecules (etchants, CO2 and halides of Si, Ga, Ge and Sn), BEB on Hartree–Fock's levels is off by a mean of 1.54 Å² (20.6%), and it misses the limits that were set beforehand (20% in values, 50% in their differences, and 85% of those with the right sign). Its mean signed error is -9.8%, and its largest is 3.71 Å². Its differences between related molecules are 38% off, and 10 of the 11 that are clearly not zero have the right sign. On those 13, BEB on G₀W₀'s levels is off by 22.7%, and misses the limits too. On 7 more (alcohols, oxides of nitrogen and C2H2), which are too few to judge, the two are off by 12.5% and 20.6%, or 16.1% and 19.5% with a rough value for SiMe4.", "The rates, and the cross sections away from the peak, aren't checked.", "On 240 measured photoelectron bands up to 20 eV, of 50 small closed-shell molecules with no metal (matched in order), G₀W₀ is off by a mean of 0.24 eV (1.6%) and at most 1.0 eV, which passes the limit of 3% that was set beforehand. On 58 measured first bands of closed shells, many with heavy atoms, G₀W₀ is off by a mean of 0.15 eV (1.3%) and at most 0.5 eV, which passes the limit of 3% that was set beforehand. Radicals' aren't checked.", "On 16 measured polarisabilities (of hydrides, halides, three metallocenes and OsO4), ωB97M-V is off by a mean of 0.31 Å³ (3.6%), which passes the limit of 6% that was set beforehand, as do its trends. It had no case like this one, so this counts as unchecked."], "vertical_ionisation_energy_eV": {"ωB97M-V": 7.81, "PBE0-D3(BJ)": 7.64, "r²SCAN-D4": 7.61, "B2GP-PLYP-D3(BJ)": 7.57, "CCSD(T)": 7.57}, "Hartree–Fock_orbitals_[binding_eV,kinetic_eV,electrons]": [[8.3, 12.5, 1, "moved to the ionisation energy"], [9.9, 13.4, 5], [10.4, 13.0, 1], [10.6, 11.6, 1], [11.5, 10.9, 3], [12.0, 12.2, 2], [18.9, 10.5, 1], [20.4, 10.7, 1], [24.0, 10.2, 2], [25.1, 8.4, 2]], "BEB_cross_section_Å²": {"8 eV": 0.036, "10 eV": 0.484, "12 eV": 2.29, "15 eV": 5.67, "20 eV": 9.62, "30 eV": 13.7, "50 eV": 15.6, "70 eV": 15.1, "100 eV": 13.6, "200 eV": 9.65, "500 eV": 5.2, "1000 eV": 3.04}, "its_peak": {"eV": 51, "Å²": 15.6}, "BEB_rate_coefficient_for_Maxwellian_electrons_m³_per_s": {"kT = 2 eV": {"value": 1.1e-15, "with_the_methods'_highest_and_lowest_ionisation_energies": [1.1e-15, 1.2e-15]}, "kT = 3 eV": {"value": 7.3e-15, "with_the_methods'_highest_and_lowest_ionisation_energies": [7.3e-15, 7.6e-15]}, "kT = 5 eV": {"value": 3.7e-14, "with_the_methods'_highest_and_lowest_ionisation_energies": [3.7e-14, 3.8e-14]}, "kT = 10 eV": {"value": 1.5e-13, "with_the_methods'_highest_and_lowest_ionisation_energies": [1.5e-13, 1.5e-13]}}, "on_G₀W₀'s_levels": {"G₀W₀_levels_[binding_eV,kinetic_eV,electrons,make-up]": [[7.9, 12.5, 1, "65% Bi 6p, 34% I 5p"], [9.5, 13.7, 3, "100% I 5p"], [9.7, 13.5, 2, "86% I 5p"], [9.9, 13.2, 1, "100% I 5p"], [10.2, 11.5, 1, "86% I 5p"], [10.8, 11.0, 2, "66% I 5p, 30% Bi 6p"], [11.1, 11.4, 1, "65% I 5p, 28% Bi 6p"], [11.5, 12.3, 2, "70% I 5p, 24% Bi 6p"], [17.6, 10.9, 1, "60% Bi 6s, 25% I 5s"], [18.3, 11.1, 1, "56% Bi 6s, 32% I 5s"], [20.9, 10.5, 2, "91% I 5s"], [21.9, 8.4, 2, "66% I 5s, 28% Bi 6s"]], "BEB_cross_section_Å²": {"8 eV": 0.0204, "10 eV": 0.666, "12 eV": 2.9, "15 eV": 6.49, "20 eV": 10.7, "30 eV": 15.1, "50 eV": 17.0, "70 eV": 16.3, "100 eV": 14.6, "200 eV": 10.3, "500 eV": 5.52, "1000 eV": 3.22}, "its_peak": {"eV": 50, "Å²": 17.0}, "BEB_rate_coefficient_for_Maxwellian_electrons_m³_per_s": {"kT = 2 eV": 1.3e-15, "kT = 3 eV": 8.5e-15, "kT = 5 eV": 4.2e-14, "kT = 10 eV": 1.7e-13}, "agreement": "Its first level, at 7.89 eV, is within 1% of ωB97M-V's vertical ionisation energy without its spin–orbit shift. Its peak is 8% above that on Hartree–Fock's levels, and its rate at kT = 3 eV is 16% above theirs."}, "in_ωB97M-V": {"dipole_moment_D": 2.63, "mean_polarisability_Å³": 18.0}, "atoms_in_ωB97X-D3(BJ)_Å": "Bi 0.000 0.000 0.000; I -0.776 -0.476 2.567; I 2.247 -1.538 -0.047", "run_times": ["ωB97X-D3(BJ) relaxations of a neutral species, with its vibrations, and its single points in four functionals and with spin–orbit coupling, and its ions at that structure, its Hartree–Fock orbitals and its dipole in small fields, in PySCF (3 atoms): 565 s on 8 vCPUs (AMD EPYC).", "ωB97X-D3(BJ) single points of a neutral and its cation, with the neutral's Hartree–Fock orbitals and G0W0 levels, in PySCF (3 atoms): 62 s on 4 vCPUs (AMD EPYC)."]}